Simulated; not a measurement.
{"formula": "Ca2ZnBi2", "space_group": "P2_1/c", "property": "band gap", "method": {"name": "HSE06, without phonons or spin–orbit coupling, but for the values that name the coupling", "program": "dft", "known_error": "In our tests on 56 compounds of Tl, Pb or Bi, HSE06 without spin–orbit coupling missed the measured gap by 0.5 eV on average, and was usually too wide."}, "notes": ["The change that spin–orbit coupling makes to the gap is from HSE06 made self-consistent with it.", "In our tests on 16 gaps under 4 eV, HSE06 with the coupling was 0.2 eV narrower than measured on average, and it can be 1 eV narrower in an ionic crystal.", "Coordinates of k are in the reciprocal axes of the conventional cell."], "caution": "Some of these results are doubtful; see the notes after them.", "structure": {"cell": {"a": 9.283, "b": 8.057, "c": 7.826, "beta": 89.88}, "sites": [["Ca", "4e", 0.0977, 0.2423, 0.0024], ["Ca", "4e", 0.3587, 0.7179, 0.507], ["Zn", "4e", 0.3806, 0.0822, 0.6746], ["Bi", "4e", 0.1295, 0.5711, 0.2447], ["Bi", "4e", 0.3655, 0.0913, 0.2776]], "relaxed_in": "r²SCAN+rVV10", "starting_structure": "a calculated one from the Alexandria database"}, "values": {"band_gap_eV": 0.61, "gap_type": "indirect, but nearly direct", "valence_top_at": "Γ", "conduction_bottom_at": "zone-boundary point k = (0, 0.5, 0)", "least_direct_gap_eV": 0.62, "least_direct_gap_at": "Γ", "band_gap_with_spin_orbit_eV": 0.0}, "ground_state": {"method": "r²SCAN+rVV10", "program": "dft", "energy_above_hull_meV_per_atom": 17, "band_gap_eV": 0.4, "band_gap_with_spin_orbit_eV": 0.0, "magnetic_order": "none"}, "notes_on_the_results": {"notes": ["With the coupling, any gap is under 0.05 eV.", "The remaining notes are on the crystal's structure and ground state.", "Another structure of this formula, one from OQMD in space group Cmc2_1, lies 9 meV per atom below the crystal.", "Spin–orbit coupling takes the ground state's density of states at the Fermi level from 0.00 to 0.13 per eV per atom."]}, "run_times": {"this_property": ["HSE06 single point with band energies, 2 runs (20 atoms): 41 s (3×3×3 k-mesh, bands at 6 k-points) and 49 s (36 k-points, bands at 5 k-points) on 32 vCPUs (Intel Xeon).", "HSE06 single point with band energies (20 atoms, 8 k-points, bands at 3 k-points): 20 s on 16 vCPUs (AMD EPYC).", "HSE06+SOC single point with band energies (20 atoms, 3×3×3 k-mesh, bands at 2 k-points): 20 min on 8 vCPUs (Intel Xeon).", "Together these used 3.6 vCPU-hours."]}}